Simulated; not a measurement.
{"formula": "Y2CoB6", "space_group": "Pbam", "property": "relaxed structure and formation energy", "method": {"name": "r²SCAN", "program": "dft", "known_error": "On magnetic metals in our tests, it missed measured formation enthalpies by 0.08 eV per atom and volumes by 2% on average. Its competing phases and elements may have used any of our builds. Put on one zero, their energies agreed within 0.13 meV per atom in nine of ten, but about one magnetic run in fifty ended in another state."}, "notes": ["A learned potential took the relaxation's first steps, and DFT finished it. No distortion of lower symmetry was looked for, except any that an order of spins or orbitals brings, so the crystal may be unstable against one.", "The hull is built from a list of measured and predicted phases of these elements, in the same method. Most of those were relaxed by a learned potential and then loosely by DFT, which in a few left the potential's cell as it was.", "In our tests the cohesive energies of 22 transition metals missed by 0.4 eV per atom on average, and a compound carries its elements' errors in proportion.", "The states at the Fermi level are averaged over about 0.1 eV.", "A label such as Y1 counts that element's sites, in the structure's order.", "The formation energy is relative to hcp Y (ferromagnetic in r²SCAN, unlike the real metal; the moments lower that metal by about 40 meV per Y atom), ferromagnetic fcc Co (lower in r²SCAN than its usual form) and α-rhombohedral B.", "Our list of phases has no other structure of this formula, so none was compared.", "r²SCAN puts the magnetic metals Cr, Fe and Co too low in energy beside many of their compounds, so one that has been made can seem unstable, most of all where that element is among its competing phases. In our tests, the formation energies of CoSb, Co₂P, Zr₂Co, HfCo₂, FeGe, FeSi and Cr₃Si lay about 0.1 to 0.2 eV per atom above measured ones, but those of Pt's alloys with Cr or Fe (CrPt₃, FePt, FePt₃ and Fe₃Pt) lay about as far below.", "r²SCAN can give a metal moments that are too large, or that the real one lacks, and can choose the wrong order."], "caution": "Some of these results are doubtful; see the notes after them.", "values": {"formation_energy_eV_per_atom": -0.605, "energy_above_hull_meV_per_atom": 34, "cohesive_energy_eV_per_atom": 6.17, "band_gap_eV": 0.0, "states_at_fermi_level_per_eV_per_atom": 0.2, "unenhanced_sommerfeld_coefficient_mJ_per_K2_per_mol_of_atoms": 0.47, "density_g_per_cm3": 5.32, "volume_Å3_per_atom": 10.47, "magnetic_order": "antiferromagnetic", "kind_of_order_is_decided_in_this_method": false, "net_moment_μB_per_formula_unit": 0.0, "dimensions_of_bonding": 3, "is_polar": false, "nearest_neighbours_Å": {"B–B": 1.7, "Co–B": 2.31, "Y–B": 2.57}, "neighbours": {"Y1": "12 B at 2.57 to 2.62 Å, 2 Co at 2.83 Å and 6 Y at 3.15 to 3.60 Å", "Y2": "14 B at 2.71 to 2.76 Å, 3 Co (2 at 3.05 and 1 at 3.20 Å) and 5 Y at 3.44 to 3.60 Å", "Co": "10 B at 2.31 to 2.38 Å and 5 Y (2 at 2.83, 2 at 3.05 and 1 at 3.20 Å)", "B1, B2, B5 and B6": "3 B at 1.70 to 1.88 Å, 2 Co at 2.31 to 2.37 Å and 4 Y at 2.57 to 2.76 Å", "B3": "3 B (1 at 1.79, 1 at 1.83 and 1 at 2.15 Å, the nearest two 128° apart) and 6 Y (4 at 2.62 and 2 at 2.73 Å)", "B4": "3 B (1 at 1.70, 1 at 1.79 and 1 at 1.80 Å), 2 Co at 2.38 Å and 4 Y (2 at 2.58 and 2 at 2.76 Å)"}, "shortest_distances_of_other_pairs_Å": {"Co–Co": 3.6}, "lowest_mixture_of_other_formulas": [{"formula": "Y4CoB14", "space_group": "P4/mnc", "share_of_atoms": 0.621, "formation_energy_eV_per_atom": -0.667, "structure_is_by_analogy": true}, {"formula": "YCo2B2", "space_group": "I4/mmm", "share_of_atoms": 0.196, "formation_energy_eV_per_atom": -0.526, "structure_is_from": "the Materials Project"}, {"formula": "Y2B5", "space_group": "P2_1/c", "share_of_atoms": 0.183, "formation_energy_eV_per_atom": -0.668, "structure_is_by_analogy": true}], "energy_above_that_mixture_meV_per_atom": 34}, "structure": {"cell": {"a": 9.117, "b": 11.475, "c": 3.602}, "sites": [["Y", "4g", 0.0565, 0.1295, 0], ["Y", "4g", 0.1743, 0.4145, 0], ["Co", "4g", 0.1388, 0.6786, 0], ["B", "4h", 0.014, 0.2886, 0.5], ["B", "4h", 0.0538, 0.5678, 0.5], ["B", "4h", 0.1114, 0.9696, 0.5], ["B", "4h", 0.1342, 0.8144, 0.5], ["B", "4h", 0.2084, 0.2351, 0.5], ["B", "4h", 0.2464, 0.5818, 0.5]], "relaxed_in": "r²SCAN", "before_relaxation": {"source": "a calculated one from the Open Quantum Materials Database", "space_group": "Pbam", "cell": {"a": 9.107, "b": 11.464, "c": 3.584}, "sites": [["Y", "4g", 0.057, 0.1294, 0], ["Y", "4g", 0.1754, 0.4147, 0], ["Co", "4g", 0.1388, 0.6789, 0], ["B", "4h", 0.0131, 0.289, 0.5], ["B", "4h", 0.0535, 0.5671, 0.5], ["B", "4h", 0.1092, 0.9704, 0.5], ["B", "4h", 0.1337, 0.8154, 0.5], ["B", "4h", 0.2095, 0.2354, 0.5], ["B", "4h", 0.2459, 0.5823, 0.5]]}}, "notes_on_the_results": {"notes": ["The relaxed crystal is itself among the listed phases, one built by analogy with a form of Lu₂CoB₆.", "The magnetic order is undecided, since the lowest states are too close to rank with confidence."]}, "run_times": {"relaxation_and_ground_state": ["The learned potential PET-OMat, first guess at the structure, which DFT may not use (36 atoms): 8 s on 4 vCPUs (AMD EPYC).", "r²SCAN single point, 21 runs: from 10 s (36 atoms, 32 k-points, spin-polarised) to 4.1 min (144 atoms, 50 k-points, spin-polarised, light settings) on 16 vCPUs, summing to 16 min.", "r²SCAN relaxation, 2 runs (36 atoms, 108 k-points, spin-polarised): 57 s (6 steps) and 58 s (5 steps) on 16 vCPUs (Intel Xeon).", "r²SCAN single point with band energies (36 atoms, 240 k-points, bands at 132 k-points, spin-polarised): 80 s on 16 vCPUs (AMD EPYC).", "Together these used 5.1 vCPU-hours."]}}